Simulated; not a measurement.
{"formula": "BiCu3O4", "space_group": "Pm-3n", "property": "plasma frequency and Fermi velocity", "method": {"name": "r²SCAN+U (U = 3 eV on Cu)", "program": "The DFT code and BoltzTraP2 26.3.1", "known_error": "In our tests on 28 metals, its plasma frequencies missed the measured ones by 13% in the median and were mostly too high, most of all in the magnets Fe and FeSn, at 1.7 and 2.6 times the measured."}, "notes": ["BoltzTraP2 interpolated the bands from 140 irreducible k-points. The sums over the Fermi surface are at 300 K, without spin–orbit coupling. The plasma frequency is Drude's, unscreened. All electrons are taken to have one mean free path λ, which isn't calculated. Correlations that make electrons heavier are left out.", "These figures depend on the U, and this method can leave a real Mott insulator metallic.", "These are the figures of the magnetic order that is given, and can change much with that order.", "The remaining notes are on the crystal's structure and ground state.", "r²SCAN+U can choose the wrong magnetic order, or give one to a crystal that really has none."], "caution": "The crystal's structure or ground state is in some doubt; see the notes after the results.", "structure": {"cell": {"a": 5.711}, "sites": [["Bi", "2a", 0, 0, 0], ["Cu", "6c", 0.25, 0, 0.5], ["O", "8e", 0.25, 0.25, 0.25]], "relaxed_in": "r²SCAN+U (U = 3 eV on Cu)", "starting_structure": "a calculated one from the Alexandria database"}, "values": {"plasma_frequency_eV": 1.96, "rms_fermi_velocity_1e5_m_per_s": 2.64, "resistivity_times_mean_free_path_1e-16_ohm_m2": 36.4, "spin_polarisation_of_current_percent": -100}, "ground_state": {"method": "r²SCAN+U", "program": "dft", "energy_above_hull_meV_per_atom": 136, "magnetic_order": "ferromagnetic", "kind_of_order_is_decided_in_this_method": false}, "notes_on_the_results": {"notes": ["The mean plasma frequency is 0.00 eV for the majority spin and 1.96 eV for the minority spin, which add in squares. In these sums the two spins have 0.00 and 0.25 states per eV and atom. With one relaxation time, the current's spin polarisation is 100%, in favour of the minority spin.", "The remaining notes are on the crystal's structure and ground state.", "The magnetic order is undecided, since the lowest states are too close to rank with confidence.", "The crystal comes out as a metal with its U, which suits insulators: a U favours moments, and an order of charges or orbitals that would open a gap can be missed."]}, "run_times": {"this_property": ["r²SCAN+U single point with band energies, 5 runs (16 atoms, 500 k-points, spin-polarised): from 13 s (bands at 28 k-points) to 51 s (bands at 320 k-points) on 16 vCPUs (AMD EPYC), summing to 2.4 min.", "BoltzTraP2, band interpolation and Boltzmann transport, 3 runs (16 atoms, 9 bands): from 3 s (28 irreducible k-points) to 3 s (140 irreducible k-points) on 4 vCPUs (AMD EPYC), summing to 9 s.", "Together these used 40 vCPU-minutes."]}}